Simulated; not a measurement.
{"formula": "Pd2Cu6Ge", "space_group": "C2/m", "property": "optical response and colour of a metal", "method": {"name": "r²SCAN", "program": "dft", "known_error": "In our tests on 21 metals, its reflectance near 633 nm missed the measured one by 4 percentage points in the median, but by 19 to 28 in copper, TiN and AuAl₂, and in an earlier test by 38 in VN."}, "notes": ["The spectrum is that of independent particles, without local fields or spin–orbit coupling. The free electrons' damping isn't calculated, but taken as 0.1 eV. The transitions between bands are smeared by 0.1 eV, and their lifetimes, which would smooth peaks and dips, are left out.", "A reflectance is a flat surface's at normal incidence, and the colour is that of its mirror reflection in daylight. They and ε are means over polarisations. The film is free-standing and has that mean ε, and the sunlight is AM1.5G. The sphere is far smaller than the wavelength, and a value for a range is a mean over photon energy.", "r²SCAN puts the filled d bands of Cu too high, so any transitions from them begin too low, in a true metal by some tenths of an eV.", "The lowest plasmon is taken as the first energy at which ε₁ rises through zero with an ε₂ under 2, or under 5 if that zero is sharp."], "structure": {"cell": {"a": 7.446, "b": 4.927, "c": 6.512, "beta": 101.67}, "sites": [["Pd", "4i", 0.3163, 0, 0.9262], ["Cu", "4i", 0.2492, 0, 0.4987], ["Cu", "8j", 0.0327, 0.2553, 0.6898], ["Ge", "2a", 0, 0, 0]], "relaxed_in": "r²SCAN", "starting_structure": "a calculated one from the Alexandria database"}, "values": {"unscreened_plasma_energy_of_free_electrons_eV": 5.57, "least_unscreened_plasma_energy_over_polarisations_eV": 4.97, "polarisation_of_plasmon_and_onset": "in the direction in which the crystal conducts best", "lowest_plasmon_eV": null, "interband_onset_eV": null, "reflectance_percent": {"450 nm": 57, "550 nm": 59, "633 nm": 65, "650 nm": 66}, "permittivity_at_633_nm": {"ε1": -9.9, "ε2": 16}, "interband_ε2": {"0.5 eV": 83, "0.75 eV": 52, "1 eV": 37, "1.25 eV": 26, "1.5 eV": 22, "2 eV": 16, "3 eV": 10, "5 eV": 5.4}, "plasmonic_quality_−ε1/ε2_at_633_nm": 0.6, "colour_CIELAB": {"L*": 82, "a*": 2, "b*": 3, "C*": 3}, "sunlight_absorbed_by_an_opaque_piece_percent": 32, "daylight_through_a_10_nm_film_percent": 27, "width_of_hyperbolic_range_eV": 0.0, "absorption_of_a_small_sphere_in_water_um2_per_um3": {"400 to 700 nm": 19, "700 to 1350 nm": 4.4}, "mean_interband_ε2_from_800_to_2500_nm": 40}, "ground_state": {"method": "r²SCAN", "program": "dft", "energy_above_hull_meV_per_atom": 104, "magnetic_order": "none"}, "notes_on_the_results": {"notes": ["The free electrons' plasma energy is 5.57 eV (6.4 at 11° from a, 5.3 along b and 5.0 at 22° from c). The plasmon is given for light polarised in the direction in which the crystal conducts best. That polarisation's ε₁ first rises through zero at 9.28 eV, but with an ε₂ of 2.7 that is too damped to count as a plasmon. With such a loss a zero counts only if its width is under a fifth of its energy, and this one's width is more than that energy. That polarisation has no plasmon up to 24 eV.", "For light polarised in the direction in which the crystal conducts best, the ε₂ of the transitions between bands is already over 1 at 0.3 eV, the lowest energy that is looked at, so no onset is given.", "At 633 nm, depending on the polarisation, the reflectance runs from 60 to 69%, a contrast of 8 points by the unrounded values.", "The absorption of a small sphere of it in water has no strong, clear peak between 0.5 and 5 eV, but rises to 78 μm² per μm³ by 5 eV. The sphere's plasmon needs ε₁ near −3.5 and a small ε₂."]}, "run_times": {"this_property": ["r²SCAN single point with independent-particle optics (9 atoms, 576 k-points, 144-point k-mesh for the optics, 132 bands, k·p interpolation between the k-points): 3.0 min on 4 vCPUs (Intel Xeon)."]}}